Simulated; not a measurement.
{"formula": "Gd3Ru4Si12", "space_group": "Cmce", "property": "magnetic moments under pressure", "method": {"name": "r²SCAN, from cells of slightly less and more volume with the shape and atoms relaxed, at 0 K", "program": "dft", "known_error": "In our tests of r²SCAN on three strongly magnetic metals, the net moment's fall with pressure was within 12% of the measured one in two of them, but three times too small in YFe₂, and in 29 crystals whose d ln m/d ln V was 1 or more, another meta-GGA found no magnetic order in half, and typically differed by a factor of two in the rest."}, "notes": ["The remaining notes are on the crystal's structure and ground state.", "r²SCAN can choose the wrong magnetic order in a metal."], "caution": "The crystal's structure or ground state is in some doubt; see the notes after the results.", "structure": {"cell": {"a": 18.483, "b": 8.14, "c": 8.142}, "sites": [["Gd", "4a", 0, 0, 0], ["Gd", "8e", 0.25, 0.2467, 0.25], ["Ru", "8d", 0.1685, 0, 0], ["Ru", "8f", 0, 0.1266, 0.6267], ["Si", "8d", 0.2944, 0, 0], ["Si", "8f", 0, 0.1658, 0.3343], ["Si", "16g", 0.1171, 0.0044, 0.7268], ["Si", "16g", 0.1171, 0.2269, 0.5052]], "relaxed_in": "r²SCAN", "starting_structure": "a calculated one from the Open Quantum Materials Database"}, "values": {"log_moment_slope_with_log_volume": 0.01, "hydrostatic_bulk_modulus_GPa": 153}, "ground_state": {"method": "r²SCAN", "program": "dft", "energy_above_hull_meV_per_atom": 10, "magnetic_order": "antiferromagnetic", "kind_of_order_is_decided_in_this_method": false}, "notes_on_the_results": {"notes": ["With 2% less and more volume (steps of 0.02 in ln V), and the shape and atoms relaxed, in the same magnetic order, the pressure changes by +3.20 and −2.93 GPa, which is a bulk modulus of 153 GPa. Each 1% of volume changes a by 0.30%, b by 0.35% and c by 0.35%.", "The integral of the spin density's size, which is 1.16 μB per atom, changes by −0.03% when squeezed and by +0.03% when stretched, so d ln m/d ln V is 0.01.", "The remaining notes are on the crystal's structure and ground state.", "The magnetic order is undecided, since the lowest states are too close to rank with confidence."]}, "run_times": {"this_property": ["r²SCAN relaxation in a fixed cell, 6 runs (76 atoms, 72 k-points, spin-polarised): from 1.7 min (1 step) to 14 min (4 steps) on 16 vCPUs, summing to 52 min."]}}